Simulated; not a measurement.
{"material": "TiN(001) on Nb₂C(0001) (anti-CdI₂ structure)", "family": "metal films on conducting carbides and nitrides", "design": {"metal": "TiN(001)", "substrate": "Nb2C(0001)"}, "interface": "TiN(001) on Nb₂C(0001) (anti-CdI₂ structure)", "metal_structure": "rock salt", "model": "A clean film on a clean face, at 0 K. It is strained to a common cell with at least six of its atoms to a layer, and never to a smaller one or a multiple of that, even where the two lattices match, so it usually meets the face at many different sites. The work of adhesion is the work to part them, or twice the metal's surface energy if that is less. The contact angle follows from it by the Young–Dupré equation.", "method": "r²SCAN+rVV10 with PAW at 450 eV, in the DFT code. The learned potential PET-MAD searched for the face's reconstruction and the film's placing, and DFT relaxed the lowest that it found, with the ceramic's lower half held and the film's outer layers rigid. There is no dipole correction. Each material's crystal and surface energy, and an insulator's band edges, were calculated once beforehand, and aren't among this design's timed runs.", "check_against_measurements": {"summary": "The work of adhesion was compared with published wetting, mostly read at second hand (Samsonov 1980, Xiao 1996, Nicholas 1998, Frage 2002, and others). Nearly all is of liquid drops, whose works were divided by 0.78, the median ratio of the liquids' measured tensions to the calculated surface energies. Only six pairs on these crystals were scored, too few for a verdict. Changes between Ag, Cu, Co and Ni on TiN were 0.89 J/m² off, against 1.68 for predicting none. The one change of substrate was 2.7 J/m² off, against a single doubtful angle for Co on ZrN, so the least change is supported only for a change of metal. On TiN and TiC, Ag, Cu, Co and Sn came out 0.5 to 1.2 J/m² too high. Pairs that reacted in the laboratory or were disputed were left out, though some are allowed here, such as Co on TiC. The angle was not scored, and the height is unchecked. Those six are all on the rock salt structure. Two that were found later, Cu on Mo₂C and Ag on Ti₂SnC, were missed by 0.1 and 0.2 J/m². The second was calculated to wet fully, so its value is just twice silver's surface energy. The other structures are unchecked, as are films of Sb, Bi and compounds.", "properties": {"work of adhesion": {"bar": "missed, with an error in a change of 1.30 J/m² where at most 0.45 was allowed, on 4 independent changes where 8 were needed", "least_change_taken_as_resolved": "1.5 J/m²"}}}, "warnings": ["The film is perfectly ordered, and none of its elements is let gather at a face. Its contact angle is only formal."], "caution": "Some of these results are doubtful; see the notes after them.", "work_of_adhesion_J_per_m2": 3.05, "work_to_part_J_per_m2": 3.05, "work_to_part_before_sides_relax_J_per_m2": 3.79, "work_to_part_by_PET_MAD_J_per_m2": 2.38, "given_back_as_sides_relax_J_per_m2": {"film": 0.51, "ceramic": 0.24}, "contact_angle_degrees": 45, "metal_surface_energy_J_per_m2": 1.78, "ceramic_surface_energy_mean_of_both_faces_J_per_m2": 2.88, "first_layer_above_highest_ceramic_atom_angstrom": 2.2, "first_layer_to_nearest_ceramic_atom": {"N–Nb": {"least_angstrom": 2.25, "mean_angstrom": 2.38, "film_atoms": 11, "film_atoms_near_the_least": 11, "near_means_within_angstrom": 0.35}, "N–C": {"least_angstrom": 3.29, "mean_angstrom": 3.67, "film_atoms": 11, "film_atoms_near_the_least": 5, "near_means_within_angstrom": 0.35}, "Ti–Nb": {"least_angstrom": 2.58, "mean_angstrom": 2.75, "film_atoms": 11, "film_atoms_near_the_least": 11, "near_means_within_angstrom": 0.35}, "Ti–C": {"least_angstrom": 3.64, "mean_angstrom": 3.78, "film_atoms": 11, "film_atoms_near_the_least": 11, "near_means_within_angstrom": 0.35}}, "in_the_top_angstrom_of_a_cell_of_the_bare_face": "1 Nb", "area_angstrom2": 101.6, "film_principal_strains": [0.0466, -0.0112], "angle_as_laid_between_film_shortest_in_plane_bond_and_face_shortest_repeat_degrees": 3.2, "k_mesh": [3, 3, 1], "crystals": ["Nb₂C is indexed in P-3m1, with a = 3.127 Å, c = 4.972 Å, as DFT relaxed it. It started from the Materials Project's entry mp-2318, which PET-MAD relaxed first."], "structure_relaxed_by_PET_MAD": {"cell_angstrom": [[-9.381, 0.0, 0.0], [3.127, -10.832, 0.0], [0.0, 0.0, 27.121]], "elements": ["Nb", "Nb", "Nb", "Nb", "Nb", "Nb", "Nb", "Nb", "Nb", "Nb", "Nb", "Nb", "C", "C", "C", "C", "C", "C", "C", "C", "C", "C", "C", "C", "Nb", "Nb", "Nb", "Nb", "Nb", "Nb", "Nb", "Nb", "Nb", "Nb", "Nb", "Nb", "Nb", "Nb", "Nb", "Nb", "Nb", "Nb", "Nb", "Nb", "Nb", "Nb", "Nb", "Nb", "C", "C", "C", "C", "C", "C", "C", "C", "C", "C", "C", "C", "Nb", "Nb", "Nb", "Nb", "Nb", "Nb", "Nb", "Nb", "Nb", "Nb", "Nb", "Nb", "Ti", "Ti", "Ti", "Ti", "Ti", "Ti", "Ti", "Ti", "Ti", "Ti", "Ti", "N", "N", "N", "N", "N", "N", "N", "N", "N", "N", "N", "Ti", "Ti", "Ti", "Ti", "Ti", "Ti", "Ti", "Ti", "Ti", "Ti", "Ti", "N", "N", "N", "N", "N", "N", "N", "N", "N", "N", "N", "Ti", "Ti", "Ti", "Ti", "Ti", "Ti", "Ti", "Ti", "Ti", "Ti", "Ti", "N", "N", "N", "N", "N", "N", "N", "N", "N", "N", "N", "Ti", "Ti", "Ti", "Ti", "Ti", "Ti", "Ti", "Ti", "Ti", "Ti", "Ti", "N", "N", "N", "N", "N", "N", "N", "N", "N", "N", "N"], "positions_angstrom": [[-3.127, -7.221, 5.5], [-4.69, -4.513, 5.5], [-6.254, -1.805, 5.5], [-0.0, -7.221, 5.5], [-1.564, -4.513, 5.5], [-3.127, -1.805, 5.5], [-1.564, -9.929, 5.5], [-6.254, -7.221, 5.5], [-7.817, -4.513, 5.5], [-0.0, -1.805, 5.5], [1.563, -9.929, 5.5], [-4.69, -9.929, 5.5], [-4.69, -8.124, 6.696], [-6.254, -5.416, 6.696], [-7.817, -2.708, 6.696], [-1.563, -8.124, 6.696], [-3.127, -5.416, 6.696], [-4.69, -2.708, 6.696], [-3.127, -10.832, 6.696], [1.564, -8.124, 6.696], [0.0, -5.416, 6.696], [-1.563, -2.708, 6.696], [0.0, -10.832, 6.696], [-6.254, -10.832, 6.696], [-4.69, -6.319, 7.938], [-6.254, -3.611, 7.938], [-7.817, -0.903, 7.938], [-1.564, -6.319, 7.938], [-3.127, -3.611, 7.938], [-4.69, -0.903, 7.938], [-3.127, -9.027, 7.938], [1.564, -6.319, 7.938], [0.0, -3.611, 7.938], [-1.564, -0.903, 7.938], [0.0, -9.027, 7.938], [-6.254, -9.027, 7.938], [-3.136, -7.215, 10.433], [-4.671, -4.504, 10.446], [-6.207, -1.788, 10.51], [-0.034, -7.184, 10.472], [-1.529, -4.472, 10.493], [-3.084, -1.798, 10.507], [-1.569, -9.921, 10.49], [-6.327, -7.238, 10.384], [-7.805, -4.479, 10.486], [0.038, -1.783, 10.521], [1.524, -9.94, 10.482], [-4.721, -9.95, 10.46], [-4.77, -8.189, 11.602], [-6.301, -5.421, 11.641], [-7.7, -2.65, 11.745], [-1.593, -8.066, 11.685], [-3.17, -5.464, 11.667], [-4.616, -2.728, 11.704], [-6.22, 0.049, 11.704], [1.461, -8.125, 11.656], [0.026, -5.347, 11.736], [-1.484, -2.691, 11.784], [-3.14, -0.008, 11.725], [-9.388, -0.0, 11.739], [-4.868, -6.455, 12.76], [-6.084, -3.69, 13.02], [-7.712, -0.744, 13.042], [-1.554, -6.185, 12.936], [-3.016, -3.726, 12.919], [-4.67, -0.966, 13.047], [-3.189, -8.907, 12.936], [1.53, -6.372, 12.971], [0.241, -3.488, 13.032], [-1.545, -0.906, 13.007], [-0.168, -9.05, 13.021], [-6.419, -8.977, 12.927], [-4.46, -15.761, 15.365], [-8.092, -8.106, 15.338], [-5.244, -9.229, 15.331], [-6.303, -12.115, 15.391], [-7.286, -14.998, 15.387], [-7.875, -18.216, 15.353], [-9.101, -11.007, 15.398], [-10.101, -13.846, 15.374], [-1.478, -16.682, 15.279], [-11.895, -10.171, 15.346], [-3.493, -12.995, 15.36], [-3.105, -18.107, 14.412], [-7.187, -10.085, 15.156], [-4.44, -11.143, 15.301], [-5.439, -14.021, 15.308], [-6.107, -17.004, 15.159], [-9.948, -9.107, 15.283], [-8.183, -12.96, 15.238], [-9.054, -15.895, 15.058], [-3.453, -8.276, 15.214], [-10.97, -12.0, 15.296], [-2.573, -14.896, 15.272], [-2.474, -14.996, 17.409], [-3.27, -17.945, 17.508], [-3.569, -8.103, 17.359], [-4.434, -11.066, 17.426], [-5.337, -14.015, 17.429], [-6.124, -16.992, 17.36], [-7.235, -10.043, 17.382], [-8.153, -13.011, 17.412], [-9.015, -15.976, 17.414], [-10.065, -9.085, 17.417], [-10.97, -12.029, 17.428], [-4.313, -15.97, 17.414], [-8.229, -8.098, 17.406], [-5.396, -9.082, 17.39], [-6.288, -12.042, 17.429], [-7.166, -15.008, 17.416], [-7.976, -17.956, 17.389], [-9.102, -11.045, 17.431], [-10.0, -14.0, 17.414], [-1.465, -16.97, 17.329], [-11.942, -10.079, 17.411], [-3.457, -13.026, 17.421], [-4.289, -15.978, 19.509], [-8.269, -8.1, 19.509], [-5.426, -9.085, 19.509], [-6.279, -12.039, 19.509], [-7.132, -14.994, 19.509], [-7.985, -17.948, 19.509], [-9.122, -11.055, 19.509], [-9.975, -14.009, 19.509], [-1.447, -16.963, 19.509], [-11.964, -10.07, 19.509], [-3.436, -13.024, 19.509], [-3.294, -17.948, 19.509], [-7.274, -10.07, 19.509], [-4.432, -11.055, 19.509], [-5.284, -14.009, 19.509], [-6.137, -16.963, 19.509], [-10.117, -9.085, 19.509], [-8.127, -13.024, 19.509], [-8.98, -15.978, 19.509], [-3.579, -8.1, 19.509], [-10.97, -12.039, 19.509], [-2.442, -14.994, 19.509], [-2.442, -14.994, 21.621], [-3.294, -17.948, 21.621], [-3.579, -8.1, 21.621], [-4.432, -11.055, 21.621], [-5.284, -14.009, 21.621], [-6.137, -16.963, 21.621], [-7.274, -10.07, 21.621], [-8.127, -13.024, 21.621], [-8.98, -15.978, 21.621], [-10.117, -9.085, 21.621], [-10.97, -12.039, 21.621], [-4.289, -15.978, 21.621], [-8.269, -8.1, 21.621], [-5.426, -9.085, 21.621], [-6.279, -12.039, 21.621], [-7.132, -14.994, 21.621], [-7.985, -17.948, 21.621], [-9.122, -11.055, 21.621], [-9.975, -14.009, 21.621], [-1.447, -16.963, 21.621], [-11.964, -10.07, 21.621], [-3.436, -13.024, 21.621]]}, "structure_relaxed_by_DFT": {"cell_angstrom": [[-9.381, 0.0, 0.0], [3.127, -10.832, 0.0], [0.0, 0.0, 27.121]], "elements": ["Nb", "Nb", "Nb", "Nb", "Nb", "Nb", "Nb", "Nb", "Nb", "Nb", "Nb", "Nb", "C", "C", "C", "C", "C", "C", "C", "C", "C", "C", "C", "C", "Nb", "Nb", "Nb", "Nb", "Nb", "Nb", "Nb", "Nb", "Nb", "Nb", "Nb", "Nb", "Nb", "Nb", "Nb", "Nb", "Nb", "Nb", "Nb", "Nb", "Nb", "Nb", "Nb", "Nb", "C", "C", "C", "C", "C", "C", "C", "C", "C", "C", "C", "C", "Nb", "Nb", "Nb", "Nb", "Nb", "Nb", "Nb", "Nb", "Nb", "Nb", "Nb", "Nb", "Ti", "Ti", "Ti", "Ti", "Ti", "Ti", "Ti", "Ti", "Ti", "Ti", "Ti", "N", "N", "N", "N", "N", "N", "N", "N", "N", "N", "N", "Ti", "Ti", "Ti", "Ti", "Ti", "Ti", "Ti", "Ti", "Ti", "Ti", "Ti", "N", "N", "N", "N", "N", "N", "N", "N", "N", "N", "N", "Ti", "Ti", "Ti", "Ti", "Ti", "Ti", "Ti", "Ti", "Ti", "Ti", "Ti", "N", "N", "N", "N", "N", "N", "N", "N", "N", "N", "N", "Ti", "Ti", "Ti", "Ti", "Ti", "Ti", "Ti", "Ti", "Ti", "Ti", "Ti", "N", "N", "N", "N", "N", "N", "N", "N", "N", "N", "N"], "positions_angstrom": [[-3.127, -7.221, 5.5], [-4.69, -4.513, 5.5], [-6.254, -1.805, 5.5], [-0.0, -7.221, 5.5], [-1.564, -4.513, 5.5], [-3.127, -1.805, 5.5], [-1.564, -9.929, 5.5], [-6.254, -7.221, 5.5], [-7.817, -4.513, 5.5], [-0.0, -1.805, 5.5], [1.563, -9.929, 5.5], [-4.69, -9.929, 5.5], [-4.69, -8.124, 6.696], [-6.254, -5.416, 6.696], [-7.817, -2.708, 6.696], [-1.563, -8.124, 6.696], [-3.127, -5.416, 6.696], [-4.69, -2.708, 6.696], [-3.127, -10.832, 6.696], [1.564, -8.124, 6.696], [0.0, -5.416, 6.696], [-1.563, -2.708, 6.696], [0.0, -10.832, 6.696], [-6.254, -10.832, 6.696], [-4.69, -6.319, 7.938], [-6.254, -3.611, 7.938], [-7.817, -0.903, 7.938], [-1.564, -6.319, 7.938], [-3.127, -3.611, 7.938], [-4.69, -0.903, 7.938], [-3.127, -9.027, 7.938], [1.564, -6.319, 7.938], [0.0, -3.611, 7.938], [-1.564, -0.903, 7.938], [0.0, -9.027, 7.938], [-6.254, -9.027, 7.938], [-3.147, -7.247, 10.412], [-4.681, -4.536, 10.422], [-6.214, -1.808, 10.477], [-0.038, -7.214, 10.448], [-1.538, -4.506, 10.442], [-3.1, -1.829, 10.475], [-1.577, -9.944, 10.454], [-6.324, -7.257, 10.371], [-7.802, -4.508, 10.466], [0.03, -1.812, 10.483], [1.519, -9.968, 10.467], [-4.729, -9.972, 10.442], [-4.776, -8.202, 11.571], [-6.284, -5.452, 11.622], [-7.716, -2.673, 11.703], [-1.598, -8.106, 11.643], [-3.161, -5.49, 11.607], [-4.639, -2.755, 11.661], [-6.236, 0.026, 11.678], [1.459, -8.152, 11.634], [0.017, -5.37, 11.681], [-1.512, -2.74, 11.712], [-3.155, -0.028, 11.687], [-9.408, -0.028, 11.711], [-4.863, -6.474, 12.751], [-6.117, -3.689, 12.959], [-7.741, -0.794, 12.975], [-1.558, -6.216, 12.878], [-3.046, -3.779, 12.866], [-4.677, -0.979, 12.988], [-3.197, -8.936, 12.882], [1.508, -6.384, 12.937], [0.195, -3.532, 12.956], [-1.57, -0.984, 12.956], [-0.17, -9.062, 12.964], [-6.423, -9.008, 12.899], [-4.443, -15.729, 15.29], [-8.082, -8.062, 15.27], [-5.222, -9.205, 15.262], [-6.272, -12.089, 15.328], [-7.294, -14.932, 15.312], [-7.877, -18.199, 15.275], [-9.086, -10.962, 15.334], [-10.068, -13.784, 15.292], [-1.474, -16.582, 15.211], [-11.881, -10.154, 15.278], [-3.46, -12.95, 15.305], [-3.1, -18.058, 14.398], [-7.172, -10.016, 15.084], [-4.43, -11.114, 15.228], [-5.416, -13.988, 15.221], [-6.101, -16.974, 15.044], [-9.944, -9.077, 15.205], [-8.147, -12.878, 15.192], [-9.058, -15.81, 15.038], [-3.44, -8.256, 15.148], [-10.951, -11.959, 15.23], [-2.558, -14.845, 15.204], [-2.472, -14.929, 17.336], [-3.254, -17.91, 17.419], [-3.544, -8.086, 17.279], [-4.424, -11.036, 17.355], [-5.326, -13.983, 17.343], [-6.121, -16.953, 17.277], [-7.226, -9.999, 17.306], [-8.134, -12.967, 17.349], [-9.01, -15.919, 17.322], [-10.046, -9.05, 17.329], [-10.958, -11.984, 17.363], [-4.303, -15.928, 17.334], [-8.215, -8.049, 17.327], [-5.38, -9.043, 17.313], [-6.278, -11.998, 17.352], [-7.155, -14.97, 17.338], [-7.972, -17.91, 17.308], [-9.087, -11.008, 17.352], [-9.99, -13.948, 17.342], [-1.456, -16.928, 17.266], [-11.929, -10.042, 17.339], [-3.447, -12.982, 17.348], [-4.28, -15.939, 19.431], [-8.26, -8.061, 19.431], [-5.417, -9.046, 19.431], [-6.27, -12.0, 19.431], [-7.123, -14.954, 19.431], [-7.976, -17.908, 19.431], [-9.112, -11.015, 19.431], [-9.965, -13.97, 19.431], [-1.437, -16.924, 19.431], [-11.955, -10.031, 19.431], [-3.427, -12.985, 19.431], [-3.285, -17.908, 19.431], [-7.265, -10.031, 19.431], [-4.422, -11.015, 19.431], [-5.275, -13.97, 19.431], [-6.128, -16.924, 19.431], [-10.108, -9.046, 19.431], [-8.118, -12.985, 19.431], [-8.97, -15.939, 19.431], [-3.569, -8.061, 19.431], [-10.96, -12.0, 19.431], [-2.432, -14.954, 19.431], [-2.432, -14.954, 21.544], [-3.285, -17.908, 21.544], [-3.569, -8.061, 21.544], [-4.422, -11.015, 21.544], [-5.275, -13.97, 21.544], [-6.128, -16.924, 21.544], [-7.265, -10.031, 21.544], [-8.118, -12.985, 21.544], [-8.97, -15.939, 21.544], [-10.108, -9.046, 21.544], [-10.96, -12.0, 21.544], [-4.28, -15.939, 21.544], [-8.26, -8.061, 21.544], [-5.417, -9.046, 21.544], [-6.27, -12.0, 21.544], [-7.123, -14.954, 21.544], [-7.976, -17.908, 21.544], [-9.112, -11.015, 21.544], [-9.965, -13.97, 21.544], [-1.437, -16.924, 21.544], [-11.955, -10.031, 21.544], [-3.427, -12.985, 21.544]]}, "notes_on_the_results": {"warnings": ["The first layer has been pulled out of shape. For 1 of its 11 N, the nearest atom of the film's other layers is 3.03 Å away, against 2.11 Å as it was laid. Parting the film just behind that layer wasn't calculated."]}, "run_times": ["search of a film's placings with PET-MAD (160 atoms): 135 s on 16 vCPUs (AMD EPYC).", "r²SCAN+rVV10 relaxation of a slab, 5 runs (72 to 160 atoms): 51 to 662 s each on 16 vCPUs (AMD EPYC, Intel Xeon)."]}